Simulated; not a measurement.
{"material": "amorphous C₈₇H₁₃ at 2.277 g/cm³", "family": "covalent amorphous films", "design": {"base": "C", "second": "H", "second_percent": 13, "third": null, "third_percent": 0, "fourth": null, "fourth_percent": 0, "packing": 71}, "nominal_atomic_percent": {"C": 87.0, "H": 13.0}, "method": "One cell of this glass, which learned potentials quenched from the melt and DFT then relaxed. One cell's values scatter about the glass's. Springs hindered gas molecules from forming while it was hot, and where there is Si they also hinder any O from bonding to C or H. The density is an input. So fast a quench leaves far more dangling bonds than a real film has, and the composition may really crystallise or unmix. VASP then calculated the cells in r²SCAN+rVV10 at one k-point, without spin. A cell counts as relaxed if no force is over 0.15 eV/Å. A learned potential proposes how the ions follow a strain or a field, and directions in which it slides are pinned. That can leave one cell's modulus a fifth too high. The moduli are Voigt's averages, an upper bound. Neighbours are counted within 0.4 Å of the sum of their covalent radii but not across four-membered rings, and their means are over the atoms other than hydrogen. The mean bond length averages each kind of bond's median, and leaves out bonds to hydrogen. The formation energy is from the elements' crystals and molecules, whose runs had their own cutoff and k-meshes, with no correction. The electrons' responses are plain r²SCAN's. The spectrum is of independent electrons on a finer mesh, with the empty bands raised by HSE06's shift. The index is at 633 nm, from ε∞ in a finite field, with that spectrum's dispersion. A defect's absorption can pull a cell's index below √ε∞.", "check_against_measurements": {"summary": "Against measurements on deposited films, at their measured densities, this method's mean error, and its root-mean-square error in a change, were: Young's modulus 15% high and 31% (9 cases, and 4 with no value); index 31% high and 76% (10 cases, and 7 with no value); dielectric constant κ 4% low and 23% (13 cases, and 1 with no value). Over amorphous materials of all sorts, they were 1% high and 2% for 50 bond lengths, and 1% high and 13% for 53 coordination numbers. The index did no better than predicting no change. No formation energy or thermal conductivity was compared.", "properties": {"Young's modulus": {"bar": "missed, with an error in a change of 31%, against a bar of 22% and 143% for predicting no change", "least_change_taken_as_resolved": "37%"}, "dielectric constant κ": {"bar": "missed, with an error in a change of 23%, against a bar of 15% and 40% for predicting no change", "least_change_taken_as_resolved": "27%"}, "mean bond length": {"bar": "missed, with an error in a change of 2.7% among films, against a bar of 2% and 22% for predicting no change", "least_change_taken_as_resolved": "4%"}, "mean coordination number": {"bar": "missed, with an error in a change of 13% (15% among films), against a bar of 10% and 69% for predicting no change", "least_change_taken_as_resolved": "17%"}}, "failed": {"refractive index": "an error in a change of 76%, against a bar of 3.5% and 18% for predicting no change"}}, "atoms_in_the_cell": {"C": 94, "H": 14}, "density_g_per_cm3": 2.277, "youngs_modulus_gpa": 305.883, "mean_coordination": 3.319, "mean_bond_length_angstrom": 1.481, "formation_energy_ev_per_atom": 0.476, "pressure_gpa": -3.788, "bulk_modulus_gpa": 171.659, "shear_modulus_gpa": 127.132, "hse06_gap_between_levels_at_gamma_ev": 0.801, "failures": ["It gave no response to a field. Its ε∞ was very uneven or far too large, as a level in the gap can make it, and is left out."], "structure_from_the_learned_potential": {"cubic_cell_side_angstrom": 9.412, "positions_angstrom": {"C": [[8.1, 3.074, 2.044], [4.776, 0.112, 7.953], [1.188, 6.708, 6.014], [2.057, 9.226, 5.77], [2.597, 2.44, 2.464], [8.387, 2.3, 5.071], [4.024, 5.822, 6.981], [7.384, 2.332, 6.19], [9.006, 3.998, 7.055], [4.156, 6.321, 1.329], [2.698, 5.147, 7.482], [6.973, 7.559, 5.546], [1.242, 7.187, 8.562], [6.994, 2.364, 2.688], [0.412, 5.805, 4.984], [8.949, 5.329, 2.067], [5.255, 5.544, 1.681], [5.546, 4.392, 0.815], [0.036, 8.319, 4.412], [8.709, 7.694, 0.682], [1.261, 8.694, 1.998], [3.138, 6.019, 0.348], [3.734, 1.521, 5.398], [9.13, 3.451, 4.796], [1.2, 9.06, 3.541], [8.784, 4.699, 5.507], [2.449, 7.886, 1.476], [8.495, 5.986, 8.518], [9.314, 1.182, 1.185], [7.565, 6.667, 4.471], [0.898, 3.515, 4.055], [0.175, 1.615, 7.789], [3.928, 3.813, 5.859], [4.518, 8.281, 2.923], [4.828, 2.949, 3.649], [3.723, 7.544, 2.02], [4.041, 2.878, 2.542], [2.744, 3.813, 6.617], [7.608, 3.293, 7.224], [9.045, 6.863, 4.113], [0.719, 4.886, 1.322], [4.226, 2.764, 5.007], [6.321, 1.408, 6.367], [1.459, 2.362, 3.492], [6.015, 6.773, 6.219], [6.243, 3.236, 3.395], [0.843, 3.459, 0.873], [4.596, 0.38, 4.963], [3.257, 3.42, 0.171], [9.182, 7.198, 8.902], [0.564, 2.715, 7.133], [2.487, 1.406, 6.043], [5.663, 1.248, 7.593], [2.176, 2.827, 1.028], [2.675, 4.778, 9.048], [7.226, 5.692, 8.966], [0.71, 1.152, 3.754], [4.818, 7.057, 7.034], [9.384, 6.623, 2.666], [7.28, 5.214, 4.899], [6.528, 6.882, 3.352], [4.727, 4.954, 6.139], [5.899, 0.403, 5.393], [6.032, 8.156, 3.004], [4.605, 3.206, 1.06], [1.931, 2.651, 6.584], [8.851, 1.166, 4.381], [6.903, 4.577, 3.466], [6.706, 3.334, 8.308], [5.875, 0.949, 1.165], [6.56, 1.007, 2.399], [0.724, 8.297, 5.838], [6.026, 5.463, 5.772], [0.097, 7.816, 1.792], [1.073, 5.561, 2.599], [5.854, 2.218, 8.551], [1.352, 4.968, 3.957], [6.953, 9.248, 3.066], [1.34, 6.048, 7.433], [3.842, 8.981, 3.997], [6.508, 4.455, 9.21], [6.099, 5.704, 2.827], [2.237, 7.066, 0.32], [8.131, 9.265, 4.288], [5.36, 2.044, 0.497], [2.472, 8.97, 4.325], [8.072, 4.374, 2.558], [7.022, 8.887, 5.235], [1.124, 0.608, 1.324], [2.327, 1.393, 1.293], [1.063, 4.615, 9.279], [0.179, 5.069, 8.032], [9.118, 2.588, 1.221], [4.713, 8.29, 7.53]], "H": [[3.243, 0.907, 0.987], [6.075, 0.061, 0.571], [2.215, 6.74, 5.631], [2.414, 5.076, 4.199], [2.777, 8.731, 6.421], [0.015, 8.581, 6.614], [4.151, 0.351, 8.817], [7.73, 7.333, 0.961], [0.89, 0.821, 7.939], [6.673, 6.546, 9.327], [1.531, 8.134, 8.095], [8.453, 0.557, 1.338], [8.616, 1.46, 8.226], [3.385, 2.779, 8.71]]}}, "structure_relaxed_by_dft": {"cubic_cell_side_angstrom": 9.412, "positions_angstrom": {"C": [[8.082, 3.075, 2.041], [4.979, 0.029, 7.987], [1.174, 6.71, 6.002], [2.041, 9.23, 5.785], [2.601, 2.42, 2.448], [8.377, 2.305, 5.06], [3.965, 5.83, 6.911], [7.348, 2.362, 6.157], [8.983, 4.018, 7.039], [4.179, 6.333, 1.299], [2.678, 5.143, 7.462], [6.97, 7.545, 5.608], [1.259, 7.203, 8.533], [6.999, 2.372, 2.72], [0.394, 5.805, 4.979], [8.908, 5.351, 2.059], [5.255, 5.535, 1.683], [5.561, 4.385, 0.828], [0.017, 8.318, 4.42], [8.711, 7.668, 0.675], [1.266, 8.692, 1.979], [3.166, 6.041, 0.316], [3.717, 1.507, 5.421], [9.133, 3.449, 4.793], [1.182, 9.058, 3.532], [8.785, 4.691, 5.512], [2.45, 7.898, 1.46], [8.488, 6.022, 8.475], [9.311, 1.187, 1.176], [7.539, 6.665, 4.494], [0.899, 3.511, 4.041], [0.112, 1.613, 7.797], [3.894, 3.798, 5.854], [4.516, 8.293, 2.919], [4.82, 2.936, 3.667], [3.732, 7.548, 2.004], [4.049, 2.853, 2.54], [2.719, 3.799, 6.624], [7.586, 3.325, 7.203], [9.019, 6.861, 4.124], [0.695, 4.914, 1.299], [4.2, 2.744, 5.007], [6.292, 1.445, 6.345], [1.467, 2.354, 3.488], [6.027, 6.732, 6.288], [6.228, 3.241, 3.421], [0.833, 3.478, 0.852], [4.576, 0.364, 4.983], [3.265, 3.436, 0.17], [9.173, 7.235, 8.863], [0.528, 2.71, 7.149], [2.467, 1.39, 6.08], [5.647, 1.271, 7.586], [2.172, 2.849, 1.032], [2.687, 4.796, 9.033], [7.213, 5.704, 8.936], [0.71, 1.144, 3.761], [4.783, 7.022, 7.042], [9.342, 6.645, 2.674], [7.262, 5.206, 4.902], [6.488, 6.894, 3.366], [4.686, 4.955, 6.086], [5.885, 0.39, 5.427], [6.021, 8.171, 3.013], [4.612, 3.194, 1.069], [1.901, 2.634, 6.614], [8.849, 1.162, 4.402], [6.879, 4.583, 3.475], [6.708, 3.341, 8.306], [5.986, 0.982, 1.151], [6.583, 1.005, 2.453], [0.707, 8.289, 5.844], [6.009, 5.441, 5.779], [0.073, 7.833, 1.801], [0.992, 5.553, 2.595], [5.852, 2.233, 8.545], [1.328, 4.975, 3.949], [6.952, 9.264, 3.129], [1.333, 6.05, 7.419], [3.819, 8.977, 4.008], [6.521, 4.471, 9.211], [6.061, 5.707, 2.844], [2.25, 7.084, 0.293], [8.11, 9.26, 4.323], [5.384, 2.031, 0.507], [2.453, 8.984, 4.331], [8.033, 4.38, 2.543], [7.032, 8.874, 5.33], [1.117, 0.61, 1.3], [2.33, 1.406, 1.275], [1.051, 4.627, 9.276], [0.17, 5.093, 8.015], [9.098, 2.599, 1.207], [4.68, 8.296, 7.429]], "H": [[3.219, 0.924, 0.878], [6.397, 0.192, 0.518], [2.203, 6.739, 5.616], [2.394, 5.117, 4.167], [2.767, 8.719, 6.429], [0.004, 8.567, 6.632], [4.835, 9.355, 9.066], [7.729, 7.299, 0.942], [0.82, 0.811, 7.962], [6.652, 6.563, 9.298], [1.55, 8.152, 8.063], [8.447, 0.567, 1.36], [8.53, 1.449, 8.189], [3.387, 2.792, 8.705]]}}, "run_times": ["melt and quenches on learned NEPs in LAMMPS, and an anneal on PET-MAD-S 1.6, 6 runs (108 to 109 atoms): 3,238 to 3,768 s each on 4 vCPUs (Intel Xeon).", "r²SCAN+rVV10 relaxation in VASP, 4 runs (108 to 109 atoms): 236 to 655 s each on 16 vCPUs (AMD EPYC).", "r²SCAN response to a field in VASP, with no result, 2 runs: 36 to 3,564 s each on 16 vCPUs (AMD EPYC, Intel Xeon).", "r²SCAN+rVV10 elastic constants in VASP, 4 runs (108 to 109 atoms): 417 to 1,060 s each on 16 vCPUs (AMD EPYC, Intel Xeon).", "HSE06 levels in VASP, 3 runs (108 to 109 atoms): 70 to 94 s each on 16 vCPUs (AMD EPYC).", "r²SCAN optical spectrum in VASP, 3 runs (108 to 109 atoms): 307 to 615 s each on 16 vCPUs (AMD EPYC).", "r²SCAN response to a field in VASP (108 atoms): 776 s on 16 vCPUs (Intel Xeon).", "r²SCAN+rVV10 force constants in VASP (108 atoms): 658 s on 16 vCPUs (AMD EPYC)."]}